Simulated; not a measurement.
{"material": "amorphous SiO₂/largely crystalline HfO₂ with an oxide layer of 75% Gd and 25% V", "family": "dipole layers between amorphous silica and largely crystalline hafnia", "design": {"dopant": "V", "codopant": "Gd", "share": 75}, "added_cations_1e14_per_cm2": {"Gd": 5.44, "V": 1.81}, "method": "Learned potentials made this structure. NEP89 quenched the two films, and PET-MAD relaxed them, and then, with every mass set to 25 u, melted the middle of the stack at 5000 K, held it at 3200 K for 4.5 ps, cooled it to 1400 K in 9 ps and then to 100 K, and relaxed it. r²SCAN in VASP at 420 eV (PAW, Γ point, dipole correction) then relaxed it for up to 12 steps, towards 0.12 eV/Å. Atoms tagged 0 stayed where the potentials put them, and those tagged 2 moved as one body. A threshold shift is the vacuum step of a blank, which is the same stack with a layer of HfO₂, less this stack's. The learned potential is poor for open 4f shells, so it melted Y in place of Gd, and only the DFT relaxation tells the two apart. There Gd is trivalent, with its 4f electrons held in the core, so their levels are left out of the gap. Our DFT code has no PAW file of Eu, Gd or Yb with 4f in the core, so VASP calculated these cells. The undoped ones are our DFT code's.", "check_against_measurements": "This method missed its check: for six elements, differences between mean shifts were 0.32 V off, where 0.25 was allowed and predicting no change gives 0.44. That supports a large change's direction, and not its size. The other quantities are unchecked. Measured with Gd alone, in other stacks: about −0.35 V from a cap of unknown dose, though +0.11 V without the gate's silicon overlayer (Caraveo-Frescas et al., Applied Physics Letters, 2012). No measured shift was compared for V.", "limits": "There is no silicon channel, gate metal or fixed charge, and the layer was put at the interface by hand. The potentials have no explicit long-range electrostatics. PET-MAD's energies favour large dipoles more than r²SCAN's do, so it probably exaggerates differences between layers. The slab's free faces can set its gap. The melt's height is fixed by an assumed volume for each oxide, which the added thickness mostly repeats.", "note": "This is one small glass. Its step scatters from glass to glass by 0.6 to 1.2 V, depending on the layer, so only the mean of many is a prediction. A state's shares are of its weight inside VASP's PAW spheres, and another division would give other shares.", "zero_of_the_shifts": "The blank only adds HfO₂ to HfO₂, which should shift nothing, yet its vacuum step lies 0.26 ± 0.05 V from that of the stack with no layer, for an unknown cause. So the zero of these shifts is unsure by about that much, and those from the blank were mostly more negative than the measured ones.", "threshold_shift_of_all_cells_V": {"mean": -0.349, "standard_error": 0.066, "cells": 128, "mean_from_the_stack_with_no_layer": -0.084}, "r2SCAN": {"vacuum_step_hafnia_less_silica_eV": -1.009, "slab_gap_eV": 2.367, "highest_filled_state_shares": {"O": 0.94, "Si": 0.0, "Hf": 0.06, "V": 0.0, "Gd": 0.0}, "lowest_empty_state_shares": {"O": 0.18, "Si": 0.0, "Hf": 0.03, "V": 0.78, "Gd": 0.01}, "threshold_shift_V": -0.832, "largest_force_left_eV_per_angstrom": 0.259, "dopants": {"Gd": {"effective_coordination_number": 5.37, "oxygen_bond_angstrom": 2.305, "share_of_its_oxygens_on_Si": 0.56, "share_of_its_oxygens_on_Hf": 0.7}, "V": {"effective_coordination_number": 3.93, "oxygen_bond_angstrom": 1.721, "share_of_its_oxygens_on_Si": 0.12, "share_of_its_oxygens_on_Hf": 0.75}}, "Si_O_Si_bridges": 38, "oxygens_on_one_Si": 20, "O_O_bonds": 0}, "structure_from_the_learned_potentials": {"cell_angstrom": [10.5, 10.5, 30.0], "elements": "O Si O Si O O Si Si O Si O Si O O O O Si O O O O Si Si O O O Si O O O O O Si O O O O Si O O O O Si O O Si Si Si O O O Si O O Si O O O O O O Si Si O O O O O Si Si Si Si O Hf O O Hf O O O Hf Hf O O O Hf O Hf O Hf O O Hf O O O O Hf O O O O O Hf Hf O O Hf Hf O O Hf Hf O Hf O O Hf O O O O O O O O Hf O Hf O Hf O O O O O O Hf O O O Hf Hf Hf V Gd O O O V O Gd Gd Gd O O O O O Gd O O O Gd O O", "tags": "0011100001111100010101111001100101010111011010111111001101100000000000111122222221121211112122221211111121212222222221211112222111221212111121111111111111111111111111", "positions_angstrom": [[10.264, 2.8, 5.647], [2.263, 7.018, 7.192], [0.723, 5.054, 13.403], [4.69, 0.038, 17.364], [4.142, 7.713, 10.818], [3.798, 2.827, 8.436], [10.419, 5.594, 7.687], [8.931, 3.667, 6.156], [3.517, 6.931, 6.188], [5.49, 7.59, 19.616], [5.656, 1.84, 10.034], [4.204, 2.633, 10.096], [7.832, 0.315, 10.088], [5.621, 9.935, 11.175], [2.628, 7.058, 8.772], [5.298, 7.05, 8.012], [6.586, 6.3, 8.604], [5.84, 0.233, 18.547], [7.691, 7.498, 8.67], [8.811, 6.304, 10.731], [1.378, 5.684, 7.008], [6.808, 9.15, 15.799], [5.305, 8.426, 11.668], [9.143, 2.546, 10.149], [10.446, 0.434, 10.933], [4.754, 1.205, 6.495], [3.985, 2.627, 6.832], [8.425, 1.398, 12.424], [0.733, 7.669, 15.896], [5.816, 10.239, 8.466], [1.142, 0.468, 6.277], [5.025, 8.15, 13.258], [9.658, 3.0, 8.717], [3.341, 9.774, 17.759], [2.437, 2.69, 6.284], [3.244, 0.018, 13.452], [10.167, 6.987, 8.464], [7.297, 6.09, 11.242], [4.307, 4.005, 10.914], [5.317, 9.8, 16.01], [7.506, 3.908, 5.37], [1.785, 8.828, 10.757], [6.228, 0.344, 9.905], [3.308, 9.922, 7.587], [6.968, 5.3, 12.587], [5.055, 7.336, 6.425], [0.507, 9.634, 10.158], [9.075, 7.405, 9.542], [6.363, 5.623, 10.037], [5.005, 2.105, 13.188], [9.66, 8.716, 10.214], [1.674, 6.207, 12.803], [1.452, 8.335, 6.683], [1.031, 9.946, 8.684], [2.593, 7.474, 10.334], [3.322, 1.63, 11.14], [5.306, 8.948, 6.201], [1.836, 6.302, 11.184], [6.776, 7.632, 11.661], [5.923, 6.235, 5.56], [10.247, 4.506, 8.869], [1.723, 9.815, 7.262], [6.281, 4.722, 6.131], [6.855, 5.044, 7.62], [4.933, 3.802, 6.203], [8.547, 2.899, 7.539], [9.44, 5.187, 6.466], [0.447, 2.175, 8.132], [0.943, 2.064, 6.562], [4.836, 10.209, 7.16], [3.486, 1.486, 12.809], [8.962, 1.145, 10.956], [3.967, 0.129, 20.939], [6.788, 6.994, 13.912], [0.621, 6.399, 24.567], [0.616, 8.841, 24.629], [9.371, 2.453, 24.206], [2.367, 6.448, 22.608], [4.117, 6.398, 24.565], [2.368, 1.201, 22.624], [2.367, 7.694, 24.197], [1.229, 3.609, 14.719], [8.9, 7.137, 14.196], [9.368, 9.173, 22.815], [5.85, 6.029, 19.273], [5.87, 2.453, 24.206], [2.564, 5.16, 18.664], [5.814, 0.957, 20.447], [5.765, 8.091, 18.067], [2.523, 6.307, 20.354], [5.865, 6.452, 22.608], [10.468, 2.506, 20.492], [0.62, 5.036, 23.09], [2.368, 3.919, 22.809], [7.619, 8.841, 24.63], [0.619, 3.598, 24.625], [10.479, 5.204, 16.392], [9.368, 7.697, 24.199], [1.583, 7.563, 18.755], [9.559, 9.394, 19.305], [7.663, 0.236, 20.922], [4.001, 5.057, 20.993], [4.606, 1.604, 16.892], [9.552, 4.227, 20.533], [4.118, 10.288, 23.106], [0.945, 10.494, 20.629], [9.371, 6.449, 22.612], [1.819, 6.246, 17.085], [7.62, 10.289, 23.109], [5.87, 3.924, 22.811], [7.62, 1.156, 24.583], [2.369, 2.451, 24.207], [0.618, 10.288, 23.107], [9.372, 3.919, 22.807], [7.622, 5.035, 23.088], [0.622, 1.154, 24.583], [4.116, 8.839, 24.627], [9.442, 0.763, 20.106], [4.12, 1.153, 24.582], [4.228, 2.57, 20.14], [8.684, 6.821, 17.966], [5.609, 5.601, 14.688], [9.931, 9.683, 14.707], [5.87, 9.177, 22.819], [7.622, 3.598, 24.621], [5.869, 1.205, 22.624], [5.868, 7.695, 24.197], [7.682, 1.495, 15.631], [7.933, 8.532, 18.657], [7.623, 4.727, 20.97], [4.118, 5.035, 23.09], [2.367, 9.174, 22.816], [6.814, 2.545, 19.754], [9.369, 1.2, 22.626], [0.503, 10.174, 17.148], [7.617, 6.401, 24.561], [3.432, 7.02, 16.273], [2.517, 1.521, 20.618], [0.684, 5.286, 20.92], [7.597, 4.625, 16.583], [4.118, 3.596, 24.623], [9.542, 0.734, 16.317], [5.709, 4.26, 20.143], [1.523, 9.659, 18.645], [8.991, 5.266, 17.272], [6.85, 2.407, 17.485], [6.74, 7.527, 15.858], [3.149, 6.103, 13.443], [3.992, 7.7, 20.191], [10.3, 8.069, 14.531], [2.107, 1.404, 18.717], [5.443, 6.072, 16.918], [3.203, 8.445, 14.439], [3.286, 3.085, 17.848], [2.597, 2.737, 13.528], [9.253, 4.219, 18.582], [2.418, 4.294, 16.145], [0.097, 2.208, 15.481], [5.307, 3.984, 18.032], [4.624, 4.398, 13.003], [7.951, 9.594, 16.862], [7.129, 9.358, 14.23], [6.8, 8.272, 20.292], [6.849, 0.987, 13.704], [8.916, 1.37, 18.194], [1.168, 7.742, 13.331]]}, "structure_after_r2SCAN": {"cell_angstrom": [10.5, 10.5, 30.0], "elements": "O Si O Si O O Si Si O Si O Si O O O O Si O O O O Si Si O O O Si O O O O O Si O O O O Si O O O O Si O O Si Si Si O O O Si O O Si O O O O O O Si Si O O O O O Si Si Si Si O Hf O O Hf O O O Hf Hf O O O Hf O Hf O Hf O O Hf O O O O Hf O O O O O Hf Hf O O Hf Hf O O Hf Hf O Hf O O Hf O O O O O O O O Hf O Hf O Hf O O O O O O Hf O O O Hf Hf Hf V Gd O O O V O Gd Gd Gd O O O O O Gd O O O Gd O O", "tags": "0011100001111100010101111001100101010111011010111111001101100000000000111122222221121211112122221211111121212222222221211112222111221212111121111111111111111111111111", "positions_angstrom": [[10.264, 2.8, 5.647], [2.263, 7.018, 7.192], [0.531, 5.158, 13.236], [4.613, 0.246, 17.152], [4.144, 7.743, 10.77], [3.798, 2.827, 8.436], [10.419, 5.594, 7.687], [8.931, 3.667, 6.156], [3.517, 6.931, 6.188], [5.456, 7.803, 19.532], [5.641, 1.873, 10.034], [4.19, 2.682, 10.079], [7.832, 0.341, 10.044], [5.614, 9.992, 11.165], [2.628, 7.058, 8.772], [5.298, 7.05, 8.012], [6.586, 6.3, 8.604], [5.731, 0.513, 18.35], [7.691, 7.498, 8.67], [8.819, 6.361, 10.763], [1.378, 5.684, 7.008], [6.782, 9.233, 15.741], [5.281, 8.477, 11.633], [9.144, 2.559, 10.15], [10.433, 0.458, 10.941], [4.754, 1.205, 6.495], [3.985, 2.627, 6.832], [8.354, 1.397, 12.397], [0.802, 7.896, 15.697], [5.816, 10.239, 8.466], [1.142, 0.468, 6.277], [4.95, 8.238, 13.207], [9.658, 3.0, 8.717], [3.262, 9.972, 17.531], [2.437, 2.69, 6.284], [3.133, 0.155, 13.408], [10.167, 6.987, 8.464], [7.303, 6.131, 11.262], [4.29, 4.072, 10.867], [5.311, 9.948, 15.874], [7.506, 3.908, 5.37], [1.82, 8.891, 10.749], [6.228, 0.385, 9.886], [3.308, 9.922, 7.587], [6.968, 5.389, 12.626], [5.055, 7.336, 6.425], [0.513, 9.667, 10.164], [9.08, 7.425, 9.54], [6.396, 5.633, 10.048], [4.856, 2.256, 13.171], [9.674, 8.741, 10.194], [1.475, 6.338, 12.695], [1.452, 8.335, 6.683], [1.031, 9.946, 8.684], [2.591, 7.52, 10.306], [3.266, 1.703, 11.092], [5.306, 8.948, 6.201], [1.772, 6.354, 11.099], [6.744, 7.678, 11.637], [5.923, 6.235, 5.56], [10.247, 4.506, 8.869], [1.723, 9.815, 7.262], [6.281, 4.722, 6.131], [6.855, 5.044, 7.62], [4.933, 3.802, 6.203], [8.547, 2.899, 7.539], [9.44, 5.187, 6.466], [0.447, 2.175, 8.132], [0.943, 2.064, 6.562], [4.836, 10.209, 7.16], [3.361, 1.618, 12.763], [8.943, 1.16, 10.949], [3.89, 0.35, 20.724], [6.707, 7.094, 13.888], [0.527, 6.644, 24.331], [0.522, 9.086, 24.392], [9.276, 2.698, 23.97], [2.273, 6.693, 22.372], [4.022, 6.643, 24.329], [2.274, 1.446, 22.388], [2.273, 7.939, 23.961], [1.074, 3.784, 14.595], [8.824, 7.23, 14.197], [9.273, 9.418, 22.579], [5.763, 6.237, 19.164], [5.776, 2.698, 23.97], [2.545, 5.384, 18.464], [5.74, 1.18, 20.249], [5.76, 8.341, 17.998], [2.447, 6.534, 20.154], [5.77, 6.697, 22.371], [10.352, 2.732, 20.284], [0.526, 5.28, 22.854], [2.274, 4.164, 22.573], [7.525, 9.086, 24.394], [0.524, 3.842, 24.389], [10.425, 5.424, 16.203], [9.274, 7.942, 23.962], [1.527, 7.766, 18.584], [9.553, 9.595, 19.172], [7.572, 0.426, 20.693], [3.902, 5.274, 20.786], [4.527, 1.792, 16.613], [9.465, 4.454, 20.321], [4.024, 10.532, 22.87], [0.874, 10.742, 20.471], [9.277, 6.694, 22.375], [1.741, 6.442, 16.931], [7.525, 10.534, 22.872], [5.776, 4.168, 22.575], [7.525, 1.4, 24.347], [2.274, 2.696, 23.97], [0.524, 10.532, 22.871], [9.278, 4.164, 22.571], [7.527, 5.28, 22.852], [0.527, 1.399, 24.347], [4.022, 9.084, 24.39], [9.378, 0.971, 19.943], [4.025, 1.398, 24.346], [4.154, 2.788, 19.966], [8.674, 6.965, 17.915], [5.438, 5.771, 14.616], [9.816, 9.858, 14.571], [5.775, 9.422, 22.583], [7.528, 3.843, 24.385], [5.775, 1.45, 22.388], [5.773, 7.94, 23.961], [7.626, 1.584, 15.49], [7.934, 8.683, 18.594], [7.546, 4.949, 20.756], [4.024, 5.28, 22.854], [2.273, 9.418, 22.579], [6.75, 2.761, 19.6], [9.275, 1.445, 22.389], [0.445, 10.332, 16.986], [7.522, 6.645, 24.325], [3.362, 7.218, 16.192], [2.462, 1.746, 20.419], [0.601, 5.505, 20.684], [7.537, 4.827, 16.374], [4.023, 3.841, 24.386], [9.469, 0.874, 16.173], [5.621, 4.458, 19.982], [1.46, 9.868, 18.486], [8.931, 5.448, 17.096], [6.808, 2.611, 17.312], [6.719, 7.61, 15.818], [2.919, 6.306, 13.424], [3.934, 7.919, 20.053], [10.192, 8.231, 14.411], [2.042, 1.564, 18.532], [5.302, 6.269, 16.862], [3.05, 8.563, 14.369], [3.201, 3.264, 17.619], [2.432, 2.873, 13.421], [9.185, 4.331, 18.361], [2.325, 4.499, 15.937], [0.001, 2.389, 15.403], [5.234, 4.172, 17.892], [4.449, 4.53, 12.99], [7.928, 9.701, 16.784], [7.086, 9.383, 14.154], [6.793, 8.423, 20.214], [6.688, 1.028, 13.62], [8.849, 1.521, 18.035], [0.909, 7.874, 13.108]]}, "run_times": ["melt and quench of 2 cells with the learned potential PET-MAD, 64 runs (166 atoms): 2,123 to 7,068 s each on 4 vCPUs (AMD EPYC, Intel Xeon).", "r²SCAN relaxation in VASP, 128 runs (166 atoms): 1,186 to 7,533 s each on 16 vCPUs (AMD EPYC, Intel Xeon).", "HSE06 single point in VASP, 4 runs (166 atoms): 1,596 to 2,105 s each on 16 vCPUs (AMD EPYC)."]}